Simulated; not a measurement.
{"formula": "RbCuMnBr6", "space_group": "C2", "property": "relaxed structure and formation energy", "method": {"name": "r²SCAN+U+rVV10 (U = 1.7 eV on Mn)", "program": "dft", "known_error": "On oxides and halides with a U in our tests, it missed measured formation enthalpies by 0.03 eV per atom and volumes by 2% on average. Its competing phases and elements may have used any of our builds. Put on one zero, their energies agreed within 0.13 meV per atom in nine of ten, but about one magnetic run in fifty ended in another state."}, "notes": ["DFT took every step of the relaxation. No distortion of lower symmetry was looked for, except any that an order of spins or orbitals brings, so the crystal may be unstable against one.", "The hull is built from a list of measured and predicted phases of these elements, in the same method. Most of those were relaxed by a learned potential and then loosely by DFT, which in a few left the potential's cell as it was.", "The energies of the metals with a U, and of O₂, F₂ and Cl₂, each have a shift that is fitted to measured formation enthalpies.", "A label such as Br1 counts that element's sites, in the structure's order.", "The formation energy is relative to bcc Rb, fcc Cu, Mn's fitted energy and solid Br₂.", "Our list of phases has no other structure of this formula, so none was compared.", "r²SCAN binds monovalent Cu in halides too weakly against divalent Cu and the metal, by 0.3 to 0.5 eV for each Cu atom in our tests against measurement. So it makes the real CuCl, CuBr and CuI unstable, and halides with less Cu too stable.", "Its gap is called direct or indirect in the zone of the magnetic cell, which is twice as large as the crystal's primitive cell and folds its bands.", "r²SCAN+U+rVV10 can choose the wrong magnetic order, or give one to a crystal that really has none."], "caution": "Some of these results are doubtful; see the notes after them.", "structure": {"cell": {"a": 7.252, "b": 10.765, "c": 7.51, "beta": 97.16}, "sites": [["Rb", "2a", 0, 0, 0], ["Cu", "2b", 0, 0.6988, 0.5], ["Mn", "2b", 0, 0.3532, 0.5], ["Br", "4c", 0.1193, 0.5316, 0.7011], ["Br", "4c", 0.1702, 0.209, 0.716], ["Br", "4c", 0.1853, 0.8459, 0.6811]], "relaxed_in": "r²SCAN+U+rVV10 (U = 1.7 eV on Mn)", "before_relaxation": {"source": "a calculated one from the Alexandria database", "space_group": "P1", "cell": {"a": 6.615, "b": 6.729, "c": 7.62, "alpha": 93.89, "beta": 95.7, "gamma": 110.28}, "sites": [["Rb", "1a", 0, 0, 0], ["Cu", "1a", 0.2889, 0.6922, 0.5098], ["Mn", "1a", 0.6403, 0.3568, 0.4978], ["Br", "1a", 0.3436, 0.0225, 0.6838], ["Br", "1a", 0.3499, 0.4235, 0.3029], ["Br", "1a", 0.5748, 0.6247, 0.7063], ["Br", "1a", 0.6234, 0.0696, 0.2847], ["Br", "1a", 0.9436, 0.3655, 0.7056], ["Br", "1a", 0.9596, 0.6667, 0.3284]]}}, "values": {"formation_energy_eV_per_atom": -0.944, "energy_above_hull_meV_per_atom": 83, "band_gap_eV": 0.44, "gap_is_direct": false, "least_direct_gap_eV": 0.49, "density_g_per_cm3": 3.9, "volume_Å3_per_atom": 32.32, "magnetic_order": "antiferromagnetic", "kind_of_order_is_decided_in_this_method": false, "net_moment_μB_per_formula_unit": 0.0, "dimensions_of_bonding": 3, "is_polar": true, "nearest_neighbours_Å": {"Cu–Br": 2.39, "Mn–Br": 2.46, "Rb–Br": 3.33}, "neighbours": {"Rb": "6 Br (2 at 3.33, 2 at 3.35 and 2 at 3.43 Å) [RbBr₆ octahedron, angles 71 to 120°]", "Cu": "6 Br (2 at 2.39, 2 at 2.44 and 2 at 3.05 Å) [CuBr₆ octahedron, uneven bonds, angles 82 to 97°]", "Mn": "6 Br (2 at 2.46, 2 at 2.53 and 2 at 2.80 Å) [MnBr₆ octahedron, uneven bonds, angles 81 to 102°]", "Br1": "1 Cu at 2.44 Å, 1 Mn at 2.53 Å (Cu–Br–Mn 97°) and 1 Rb at 3.35 Å", "Br2": "1 Mn at 2.46 Å, 1 Cu at 3.05 Å (Mn–Br–Cu 92°) and 1 Rb at 3.43 Å", "Br3": "1 Cu at 2.39 Å, 1 Mn at 2.80 Å (Cu–Br–Mn 100°) and 1 Rb at 3.33 Å"}, "shortest_distances_of_other_pairs_Å": {"Cu–Mn": 3.72}, "lowest_mixture_of_other_formulas": [{"formula": "CuBr2", "space_group": "C2/m", "share_of_atoms": 0.333, "formation_energy_eV_per_atom": -0.422, "structure_is_from": "the Materials Project"}, {"formula": "RbMnBr3", "space_group": "Pnma", "share_of_atoms": 0.278, "formation_energy_eV_per_atom": -1.585, "structure_is_by_analogy": true}, {"formula": "RbBr3", "space_group": "Pnma", "share_of_atoms": 0.222, "formation_energy_eV_per_atom": -1.063, "structure_is_by_analogy": true}, {"formula": "MnBr2", "space_group": "P-3m1", "share_of_atoms": 0.167, "formation_energy_eV_per_atom": -1.26}], "energy_above_that_mixture_meV_per_atom": 83, "lower_form_from_a_second_start": {"space_group": "P1", "cell": {"a": 6.414, "b": 6.572, "c": 6.594, "alpha": 94.71, "beta": 102.79, "gamma": 103.63}, "sites": [["Rb", "1a", 0, 0, 0], ["Cu", "1a", 0.8591, 0.4285, 0.2879], ["Mn", "1a", 0.4555, 0.5324, 0.561], ["Br", "1a", 0.0923, 0.3037, 0.5866], ["Br", "1a", 0.1966, 0.5892, 0.1948], ["Br", "1a", 0.4209, 0.8377, 0.7729], ["Br", "1a", 0.5287, 0.214, 0.3722], ["Br", "1a", 0.6597, 0.3924, 0.9217], ["Br", "1a", 0.7928, 0.7561, 0.4835]]}}, "notes_on_the_results": {"notes": ["A second start reached a lower form with another magnetic state, so the kind of order isn't decided.", "The crystal's relaxation began in space group P1 with 9 atoms in the primitive cell, and ended within 0.03 Å of the higher symmetry of space group C2.", "Through its 6 Br, Cu shares edges with 3 Mn. Through its 6 Br, Mn shares edges with 3 Cu. That count leaves out Rb.", "Started from a learned potential's guess instead, DFT relaxes the crystal into another form, with space group P1 and 28.97 Å³ per atom, which is 6 meV per atom lower, and which the energy above the hull doesn't count. That form is ferrimagnetic, with moments of up to 3.99 μB within atomic spheres.", "Neighbours in that form: Rb has 11 Br at 3.46 to 4.06 Å and 1 Cu at 3.66 Å [2 more Br at 4.57 to 4.68 Å]. Cu has 5 Br at 2.41 to 2.59 Å [CuBr₅ square pyramid]. Mn has 6 Br at 2.43 to 2.79 Å [MnBr₆ octahedron, uneven bonds, angles 81 to 99°]. Br1 and Br6 have 1 Mn at 2.49 to 2.51 Å, 1 Cu at 2.52 to 2.59 Å (Mn–Br–Cu 91 to 96°) and 2 Rb (1 at 3.47 to 3.58 and 1 at 4.03 to 4.06 Å). Br2 and Br5 have 1 Cu at 2.41 to 2.43 Å, 1 Mn at 2.72 to 2.79 Å (Cu–Br–Mn 93 to 155°) and 2 Rb at 3.46 to 4.00 Å. Br3 has 1 Mn at 2.43 Å and 2 Rb at 3.55 and 3.68 Å. Br4 has 1 Cu at 2.46 Å, 1 Mn at 2.54 Å (Cu–Br–Mn 93°) and 1 Rb at 3.61 Å. The shortest Cu–Mn distance is 3.62 Å.", "The other values and the later notes are of the crystal, and not of that form.", "The magnetic order is undecided, since the lowest states are too close to rank with confidence.", "Occupations of the d shells' natural orbitals, out of 1 for each spin, with U = 1.7 eV on Mn: Mn, majority 1.00 × 3, 0.99, 0.77 and minority 0.20, 0.12, 0.06, 0.04 × 2.", "The electrons with a U may settle in several states, and this is the lowest that a search found in this cell.", "The crystal has moments on Cu, which has no U, and in our tests on such compounds the gap in r²SCAN+U+rVV10 was typically a third of HSE06's."]}, "run_times": {"relaxation_and_ground_state": ["The learned potential PET-OMat, first guess at the structure, which DFT may not use (9 atoms): 15 s on 4 vCPUs (AMD EPYC).", "r²SCAN+U+rVV10 single point, 65 runs (spin-polarised): from 6 s (18 atoms, 12 k-points, light settings) to 79 s (36 atoms, 20 k-points, light settings) on 16 vCPUs, summing to 33 min.", "r²SCAN+U+rVV10 single point, 2 runs (9 atoms, 3×3×3 k-mesh, spin-polarised, light settings): 28 to 32 s each on 4 vCPUs (Intel Xeon).", "r²SCAN+U+rVV10 search for the lowest filling of the orbitals, 4 runs (spin-polarised, light settings): from 47 s (9 atoms, 18 k-points) to 71 s (18 atoms, 8 k-points) on 4 vCPUs (Intel Xeon), summing to 4.1 min.", "r²SCAN+U+rVV10 relaxation, 11 runs (spin-polarised): from 17 s (9 atoms, 80 k-points, 2 steps) to 1.8 min (18 atoms, 40 k-points, 8 steps) on 16 vCPUs, summing to 9.0 min.", "r²SCAN+U+rVV10 single point with band energies, 2 runs (18 atoms, 72 k-points, spin-polarised): 81 s (bands at 51 k-points) and 3.0 min (bands at 143 k-points) on 16 vCPUs (Intel Xeon).", "Together these used 13 vCPU-hours."]}}